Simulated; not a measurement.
{"formula": "AgMgCl4", "space_group": "P2_1/c", "property": "orbital make-up of the electronic states", "method": {"name": "r²SCAN+rVV10, with Löwdin's projections of the states", "program": "our DFT code", "known_error": "In our tests on 61 crystals, our DFT code and VASP agreed within 0.05 eV on a centre and 1 point on a share nine times in ten, but another choice of orbitals often changes a share by 10 to 60% of itself, and typically moves a centre by 0.1 eV, or by 0.3 for an early metal's d and 0.7 for a metal's p."}, "notes": ["Our DFT code projects the states on free atoms' orbitals, made orthogonal by Löwdin's method, and our own script averages over energy, so counts and shares are approximate.", "A shell's centre is the mean energy of the middle 80% of its filled states, over all its element's atoms, and its marks are the means around their 10% and 90% points. Its count includes its share of the bonds, so a formally empty shell has one too.", "Energies are from the valence-band top, and states are counted down to −12 eV, or −17 for Cl 3p. A shell may have gaps between its marks, so its centre is a mean and needn't be a level. Weight in a distant band can pull a mark far out, and the centre too.", "The shares of the highest filled and the lowest empty state are means over any states that are degenerate with them. Those within 0.3 eV can differ, since a flatter band nearby can outweigh that state.", "The rest of the states lies in shells that aren't named, such as most elements' outer s, or in no orbital, as between the atoms. Most metals' empty p shells aren't projected on, so their neighbours' counts and shares take in part of that weight.", "The remaining notes are on the crystal's structure and ground state.", "Without a U, the gap in r²SCAN+rVV10 of a compound with moments on an open d shell can be several times too narrow.", "r²SCAN+rVV10 can choose the wrong magnetic order, or give one to a crystal that really has none."], "values": {"filled_shells": {"Ag 4d": {"electrons_per_atom": 9.5, "centre_eV": -3.21, "lower_mark_eV": -4.6, "upper_mark_eV": -1.1}, "Cl 3p": {"electrons_per_atom": 5.6, "centre_eV": -2.51, "lower_mark_eV": -4.3, "upper_mark_eV": -0.9}}, "shares_within_0.3_eV_of_the_valence_band_top_percent": {"Cl 3p": 71, "Ag 4d": 28, "the rest": 1}, "shares_within_0.3_eV_of_the_conduction_band_bottom_percent": {"Cl 3p": 63, "Ag 4d": 35, "the rest": 2}, "shares_of_the_highest_filled_state_percent": {"Cl 3p": 73, "Ag 4d": 26, "the rest": 1}, "shares_of_the_lowest_empty_state_percent": {"Cl 3p": 62, "Ag 4d": 36, "the rest": 2}}, "structure": {"cell": {"a": 6.329, "b": 3.728, "c": 13.366, "beta": 119.97}, "sites": [["Ag", "2a", 0, 0, 0], ["Mg", "2d", 0.5, 0, 0.5], ["Cl", "4e", 0.0546, 0.0674, 0.3741], ["Cl", "4e", 0.4569, 0.501, 0.6179]], "relaxed_in": "r²SCAN+rVV10", "starting_structure": "a calculated one from the Alexandria database"}, "ground_state": {"method": "r²SCAN+rVV10", "program": "our DFT code", "energy_above_hull_meV_per_atom": 27, "magnetic_order": "antiferromagnetic"}, "run_times": {"this_property": ["Our DFT code, r²SCAN+rVV10 single point with density of states (24 atoms, 72 k-points, 375-point k-mesh for the density of states, spin-polarised): 1.9 min on 16 vCPUs (Intel Xeon)."]}}